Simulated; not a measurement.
{"formula": "Mn", "space_group": "I-43m", "property": "plasma frequency and Fermi velocity", "method": {"name": "r²SCAN", "program": "The DFT code and BoltzTraP2 26.3.1", "known_error": "In our tests on 28 metals, its plasma frequencies missed the measured ones by 13% in the median and were mostly too high, most of all in the magnets Fe and FeSn, at 1.7 and 2.6 times the measured."}, "notes": ["BoltzTraP2 interpolated the bands from 145 irreducible k-points. The sums over the Fermi surface are at 300 K, without spin–orbit coupling. The plasma frequency is Drude's, unscreened. All electrons are taken to have one mean free path λ, which isn't calculated. Correlations that make electrons heavier are left out.", "These are the figures of the magnetic order that is given, and can change much with that order.", "The remaining notes are on the crystal's structure and ground state.", "A real form can lie above another if it is made at high pressure or temperature. DFT can also misrank two forms, as r²SCAN puts rutile above anatase, and hcp Co above bcc.", "r²SCAN can give a metal moments that are too large, or that the real one lacks, and can choose the wrong order.", "r²SCAN's large moments on Mn made several metals' volumes over 5% too large in our tests."], "caution": "The crystal's structure or ground state is in some doubt; see the notes after the results.", "values": {"plasma_frequency_eV": 1.28, "rms_fermi_velocity_1e5_m_per_s": 0.97, "resistivity_times_mean_free_path_1e-16_ohm_m2": 32.9, "spin_polarisation_of_current_percent": -25}, "structure": {"cell": {"a": 9.396}, "sites": [["Mn", "2a", 0, 0, 0], ["Mn", "8c", 0.1697, 0.1697, 0.1697], ["Mn", "24g", 0.0966, 0.0966, 0.7104], ["Mn", "24g", 0.1417, 0.1417, 0.4574]], "relaxed_in": "r²SCAN", "starting_structure": "a measured one from the Crystallography Open Database"}, "ground_state": {"method": "r²SCAN", "program": "dft", "energy_above_hull_meV_per_atom": 119, "magnetic_order": "ferrimagnetic"}, "notes_on_the_results": {"notes": ["The mean plasma frequency is 0.78 eV for the majority spin and 1.01 eV for the minority spin, which add in squares. In these sums the two spins have 0.58 and 0.37 states per eV and atom, with root-mean-square velocities of 0.76 and 1.22 × 10⁵ m/s. With one relaxation time, the current's spin polarisation is 25%, in favour of the minority spin.", "The remaining notes are on the crystal's structure and ground state.", "Its volume ends 17% larger than in the measured structure from which it began, which is beyond the usual error.", "Another structure of this formula, in space group Im-3m, lies 119 meV per atom below the crystal."]}, "run_times": {"this_property": ["r²SCAN single point with band energies, 13 runs (29 atoms, 6×6×6 k-mesh, spin-polarised): from 53 s (bands at 16 k-points) to 3.5 min (bands at 160 k-points) on 16 vCPUs (AMD EPYC), summing to 31 min.", "BoltzTraP2, band interpolation and Boltzmann transport, 4 runs (29 atoms, 36 bands): from 6 s (16 irreducible k-points) to 7 s (145 irreducible k-points) on 4 vCPUs (AMD EPYC), summing to 26 s.", "Together these used 8.4 vCPU-hours."]}}